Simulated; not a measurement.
{"step": "H2* → 2 H*", "covered_by": "H*, 8 in the cell, or 7.9 a nm²", "face": "Ru(0001)", "about": "Part of a network of reactions for the thermal atomic layer deposition of Ru on itself. The slab was cut from the crystal at rev-vdW-DF2's lattice (a = 2.711, c = 4.276 Å), and is 6.4 Å thick, with its lowest 50% of atoms held. In rev-vdW-DF2's tests of this slab with Cl, CO and an adatom, a finer k-mesh than the energies' moved an energy of adsorption by up to 0.01 eV (0.5%), a wider cell (where the site was the same) by 0.01 eV (0.6%), and more held layers by 0.07 eV (3.3%), where the percentages are of those energies' mean size.", "method": "Plane-wave PAW DFT in our DFT code. rev-vdW-DF2 made the structures and vibrations, from starts that learned potentials proposed, and r²SCAN+rVV10, optB88-vdW and RPBE are single points on those structures. optB88-vdW is close kin to rev-vdW-DF2, so their agreement shows little. RPBE has no dispersion, so it binds large fragments too weakly, to the slab and to each other. A star marks what is adsorbed. Energies are electronic, with no zero-point energy unless they say so. PET-MAD ran with D3 dispersion. The slab is Ru64, with its lowest 32 atoms held, in a cell of 1.02 nm² by 22.5 Å, with a dipole correction. Its k-mesh is 2×2 shifted for structures and 3×3 shifted for energies, which are extrapolated from a Gaussian smearing of 0.2 eV. Each energy had a search for lower electronic states. rev-vdW-DF2's also tested for a magnet, and the other methods have spin only where it found one. In a bond or a structure the slab's atoms are marked (s) and the layer's (l), and z is from the slab's highest atom under the layer alone. Atoms count as bonded within 1.22 times the sum of their covalent radii plus 0.1 Å, and hollows of different stacking aren't told apart. Wavenumbers are with the slab held still, so by the reduced mass the stretch of a bond to one of its atoms is too low, by up to about half where that atom is much the lighter. The layer is held still too, so the stretch of a heavy atom's bond to one of its light atoms can be several times too low. The layer's copies are spectators, and whatever the equation names is added to them. Every structure has that same count, which stay whole on the slab but are arranged anew, and its energy is taken against the layer alone, as its own search arranged it, which needn't be the lowest way. What is added can squeeze the spectators into the rest of a small cell, which can cost more than on a wide face at this coverage. Only a metal atom that is added, bare or in a complex, may bond to spectators, and not if one of its ligands is their like. Any other bond to one counts as another species, and so as another step. Whether such a layer would form, or last at a process's temperature, isn't tested here. Each reactant and product is at its lowest found, in a cell of its own with the whole layer. But H2* was sought by landing the free molecule, so a lower form may lie behind a barrier. A path may pass through such a form, and the values still count from the given one.", "the_layer_alone_in_rev-vdW-DF2": {"copies_by_their_bonds": {"H to 3 Ru": 8}}, "search": "The learned potential PET-MAD began 18 scans and 40 guesses with the bonds half made, tried tops in 64 further arrangements of the spectators, and refined the lowest. DFT tried 3 of its lowest paths, and a lower one may exist. Moves between sites, of the spectators too, are taken to be faster than the step.", "known_errors": ["Against 15 barriers of small molecules on Ru, Rh, Ir and NiAl, derived from measurements (three are those of functionals that match molecular beams, one of them RPBE), the mean absolute error was 0.41 eV (46% of the mean size) in rev-vdW-DF2, 0.50 (55%) in r²SCAN+rVV10, 0.35 (39%) in optB88-vdW and 0.16 (18%) in RPBE. On average rev-vdW-DF2 put the 7 from the gas 0.56 eV (77%) too low, the 5 splittings on the surface 0.29 eV (31%) too low and the 3 recombinations 0.28 eV (22%) too high. In rev-vdW-DF2, 29 differences between them of over 0.2 eV (0.87 on average) were 58% off, and 86% had the right sign. So rev-vdW-DF2 missed our pass mark (0.2 eV and 25%, with differences under 50% off and 85% right in sign). RPBE met it. Trends between faces are barely tested. No measured case had a halogen, a precursor or a large ligand, or was on Mo or a silicide.", "That check is of clean faces. Among spectators only two values were checked, water's binding among O on Ru and CO's barrier to burning among O on Rh (with 0.44 of a layer, against the measured 0.5), and the mean absolute error was 0.18 eV (20% of the mean size) in rev-vdW-DF2, 0.33 (37%) in r²SCAN+rVV10, 0.18 (21%) in optB88-vdW and 0.27 (30%) in RPBE. These are too few for a pass.", "A lower arrangement may exist. A fragment that is no step's reactant has seldom had such a start.", "Of 161 random states and tops on covered faces, a search twice as long from another seed found one lower by over 0.1 eV for 29 (18%), by 1.12 eV at most, and only a higher one for 25. It found one for 1 of the 2 that had none.", "In 14 random cases with no spin in the narrower cells, VASP's r²SCAN+rVV10 gave the saddles' heights over their two ends within 0.008 eV of this program's on average (1.0% of their mean size), and 0.04 eV at worst."], "outcome": "The top is a saddle that was converged on DFT's forces, with a negative curvature along its mode. DFT relaxations from its two sides gave the structures before and after it. Those could stop at 0.05 eV/Å, so either may be a shelf and no true minimum.", "top_above_the_reactants_eV": {"covered": {"rev-vdW-DF2": 0.14, "r²SCAN+rVV10": 0.13, "optB88-vdW": 0.17, "RPBE": 0.15, "range": "0.04 eV, 27% of their mean size (0.04 eV without RPBE)"}, "clean": {"rev-vdW-DF2": 0.04, "r²SCAN+rVV10": 0.02, "optB88-vdW": 0.05, "RPBE": 0.04}}, "top_above_the_free_molecule_eV": {"covered": {"rev-vdW-DF2": -0.39, "r²SCAN+rVV10": -0.55, "optB88-vdW": -0.29, "RPBE": -0.13, "range": "0.42 eV, 124% of their mean size (0.26 eV without RPBE)", "signs": "agree"}, "clean": {"rev-vdW-DF2": -0.49, "r²SCAN+rVV10": -0.67, "optB88-vdW": -0.39, "RPBE": -0.25}}, "top_above_the_products_eV": {"covered": {"rev-vdW-DF2": 0.8, "r²SCAN+rVV10": 0.84, "optB88-vdW": 0.76, "RPBE": 0.77, "range": "0.08 eV, 10% of their mean size (0.08 eV without RPBE)"}, "clean": {"rev-vdW-DF2": 0.75, "r²SCAN+rVV10": 0.79, "optB88-vdW": 0.72, "RPBE": 0.7}}, "reaction_energy_eV": {"covered": {"rev-vdW-DF2": -0.66, "r²SCAN+rVV10": -0.71, "optB88-vdW": -0.6, "RPBE": -0.62, "range": "0.11 eV, 17% of their mean size (0.11 eV without RPBE)", "signs": "agree"}, "clean": {"rev-vdW-DF2": -0.71, "r²SCAN+rVV10": -0.77, "optB88-vdW": -0.67, "RPBE": -0.66}}, "rise_of_the_top_from_the_clean_face_eV": {"rev-vdW-DF2": 0.1, "r²SCAN+rVV10": 0.12, "optB88-vdW": 0.1, "RPBE": 0.12, "range": "0.02 eV, 18% of their mean size (0.02 eV without RPBE)", "signs": "agree"}, "entrance": "PET-MAD pressed the molecule through the layer onto the slab and lifted it off in several ways, and DFT relaxed only the highest point of the lowest one or two, with the height of its centre held and springs that keep its bonds from stretching far, which can raise it. A point whose layer then moved by over 0.8 Å is passed over, so the easiest way in may be lower. It lay 2.7 Å from the slab, and at 0.06 eV against the free molecule in rev-vdW-DF2. So no clear barrier over the gas was seen, but the potential may hide one further in.", "rates": {"about": "By transition-state theory, at kT/h over the highest in free energy of the top and the two sides, with no tunnelling, diffusion or count of equivalent paths. Where two fragments meet, a constant is per site, and is to be multiplied by both coverages. The adsorbate's atoms vibrate harmonically on a rigid slab, with imaginary modes and those under 50 cm⁻¹ raised to that, which understates the entropy of what is loosely bound. They leave out the layer's own vibrations and the entropy of its arrangements.", "°C": [200, 300, 400], "forward": {"rev-vdW-DF2_zero_point_change_to_the_top_eV": -0.09, "rev-vdW-DF2_prefactor_over_the_top_at_300_°C_per_s": "1.7e+13", "log10_rate_constant_per_s": {"rev-vdW-DF2": [12.6, 12.8, 12.9], "r²SCAN+rVV10": [12.7, 12.9, 13.0], "optB88-vdW": [12.3, 12.5, 12.7], "RPBE": [12.5, 12.7, 12.8], "range": [0.4, 0.4, 0.3], "range_without_RPBE": [0.4, 0.4, 0.3]}}, "backward": {"rev-vdW-DF2_zero_point_change_to_the_top_eV": -0.03, "rev-vdW-DF2_prefactor_over_the_top_at_300_°C_per_s": "6.6e+13", "log10_rate_constant_per_s": {"rev-vdW-DF2": [5.5, 7.1, 8.2], "r²SCAN+rVV10": [5.1, 6.7, 7.9], "optB88-vdW": [5.9, 7.4, 8.4], "RPBE": [5.8, 7.3, 8.4], "range": [0.8, 0.7, 0.5], "range_without_RPBE": [0.8, 0.7, 0.5]}}, "from_the_gas": {"about": "Of an ideal gas that is trapped at every collision, and then either leaves or takes this step, on 15 sites a nm². It assumes a free way to where the path begins, which may be a ready hole in the layer, so the real chance may be orders of magnitude lower.", "collisions_per_site_and_s_at_10_Pa": [57000.0, 52000.0, 48000.0], "log10_chance_per_collision_if_the_way_in_is_free": {"rev-vdW-DF2": [0.0, 0.0, 0.0], "r²SCAN+rVV10": [0.0, 0.0, 0.0], "optB88-vdW": [0.0, 0.0, 0.0], "RPBE": [-0.1, -0.2, -0.2], "range": [0.1, 0.2, 0.2], "range_without_RPBE": [0.0, 0.0, 0.0]}}}, "in_rev-vdW-DF2": {"apart": {"H2*": "H to 1 Ru (×2)", "H*": "H to 3 Ru"}, "along_the_path": {"before": {"eV_against_the_top_on_the_structures_mesh": -0.06, "parting_H1–H2_Å": 0.91, "bonded": "H to 1 Ru (×2)"}, "top": {"eV_against_the_top_on_the_structures_mesh": 0.0, "parting_H1–H2_Å": 1.21, "bonded": "H to 1 Ru (×2)"}, "after": {"eV_against_the_top_on_the_structures_mesh": -0.67, "parting_H1–H2_Å": 2.74, "bonded": "H to 3 Ru (×2)"}}, "at_the_top": {"bonds_to_the_slab_Å": {"H1–Ru(s)": [1.66], "H2–Ru(s)": [1.65]}, "bader_charge_e": -0.12, "bader_charges_e": {"H1": -0.06, "H2": -0.06}, "work_function_eV": {"the_layer_alone": 5.29, "with_it": 5.19}, "wavenumbers_cm-1": "779i 162 202 316 1825 1913", "to_the_nearest_spectators_Å": ["H2–H(l) 2.78", "H1–H(l) 3.15", "H1–H(l) 3.59"], "structure_Å": "H1 0.00 0.00 1.50; H2 -1.19 0.19 1.60; Ru(s) -0.73 0.12 0.01; H(l) -3.47 1.67 1.00; H(l) -0.82 -3.01 1.02; H(l) 1.95 -2.97 1.05"}}, "doubts": ["Some of these results are doubtful; see the notes after them."], "notes_on_the_results": {"doubts": ["On PET-MAD 9 of 40 starts of H2* on the clean face broke up, so it may split as it lands. Its state is only the lowest that stayed whole."]}, "run_times": ["a search for a fragment's layers with the learned potential PET-MAD (88 atoms): 776 s on 16 vCPUs (AMD EPYC).", "anneals by molecular dynamics, and relaxations with a learned potential, and not DFT (72 atoms): 95 s on one shared H100.", "relaxations with a learned potential, and not DFT (72 atoms): 1 s on one shared H100.", "rev-vdW-DF2 relaxation of a slab in our DFT code, 4 runs (72 atoms): 27 to 30 s each on 16 vCPUs (AMD EPYC).", "rev-vdW-DF2 single point on a slab in our DFT code, with a search for lower electronic states, 3 runs (72 to 74 atoms): 16 to 192 s each on 16 vCPUs (AMD EPYC).", "a search for a fragment's poses with the learned potential PET-MAD (66 atoms): 158 s on 16 vCPUs (AMD EPYC).", "a search for a step's saddles with the learned potential PET-MAD, 2 runs (66 to 74 atoms): 365 to 578 s each on 16 vCPUs (AMD EPYC).", "a search for a fragment's poses among spectators with the learned potential PET-MAD (74 atoms): 189 s on 16 vCPUs (AMD EPYC).", "rev-vdW-DF2 search for a saddle and its ends in our DFT code, with the learned potential PET-MAD choosing the steps (74 atoms): 491 s on 16 vCPUs (AMD EPYC).", "r²SCAN+rVV10 single point on a slab in our DFT code, with a search for lower electronic states, 2 runs (72 to 74 atoms): 83 to 97 s each on 16 vCPUs (AMD EPYC).", "optB88-vdW single point on a slab in our DFT code, with a search for lower electronic states, 2 runs (72 to 74 atoms): 29 s each on 16 vCPUs (AMD EPYC).", "RPBE single point on a slab in our DFT code, with a search for lower electronic states, 2 runs (72 to 74 atoms): 23 to 27 s each on 16 vCPUs (AMD EPYC).", "rev-vdW-DF2 force constants of an adsorbate by finite differences in our DFT code (74 atoms): 104 s on 16 vCPUs (AMD EPYC)."]}